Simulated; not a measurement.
{"material": "amorphous SiO₂/largely crystalline HfO₂ with an oxide layer of 50% B and 50% Bi", "family": "dipole layers between amorphous silica and largely crystalline hafnia", "design": {"dopant": "Bi", "codopant": "B", "share": 50}, "added_cations_1e14_per_cm2": {"B": 3.63, "Bi": 3.63}, "method": "Learned potentials made this structure. NEP89 quenched the two films, and PET-MAD relaxed them, and then, with every mass set to 25 u, melted the middle of the stack at 5000 K, held it at 3200 K for 4.5 ps, cooled it to 1400 K in 9 ps and then to 100 K, and relaxed it. r²SCAN at 500 eV (PAW, Γ point, dipole correction) then relaxed it for up to 12 steps, towards 0.12 eV/Å. Atoms tagged 0 stayed where the potentials put them, and those tagged 2 moved as one body. The undoped stacks' and crystalline oxides' values were calculated beforehand in the DFT code, with the same PAW files. A threshold shift is the vacuum step of a blank, which is the same stack with a layer of HfO₂, less this stack's.", "check_against_measurements": "This method missed its check: for six elements, differences between mean shifts were 0.32 V off, where 0.25 was allowed and predicting no change gives 0.44. That supports a large change's direction, and not its size. The other quantities are unchecked. No measured shift was compared for B. No measured shift was compared for Bi.", "limits": "There is no silicon channel, gate metal or fixed charge, and the layer was put at the interface by hand. The potentials have no explicit long-range electrostatics. PET-MAD's energies favour large dipoles more than r²SCAN's do, so it probably exaggerates differences between layers. The slab's free faces can set its gap. The melt's height is fixed by an assumed volume for each oxide, which the added thickness mostly repeats.", "note": "This is one small glass. Its step scatters from glass to glass by 0.6 to 1.2 V, depending on the layer, so only the mean of many is a prediction. A state's shares are as the DFT code divides it among the atoms, and another division would give other shares.", "zero_of_the_shifts": "The blank only adds HfO₂ to HfO₂, which should shift nothing, yet its vacuum step lies 0.26 ± 0.05 V from that of the stack with no layer, for an unknown cause. So the zero of these shifts is unsure by about that much, and those from the blank were mostly more negative than the measured ones.", "threshold_shift_of_all_cells_V": {"mean": -0.601, "standard_error": 0.066, "cells": 128, "mean_from_the_stack_with_no_layer": -0.336}, "r2SCAN": {"vacuum_step_hafnia_less_silica_eV": -0.628, "slab_gap_eV": 3.925, "highest_filled_state_shares": {"O": 0.86, "Si": 0.0, "Hf": 0.02, "Bi": 0.11, "B": 0.01}, "lowest_empty_state_shares": {"O": 0.42, "Si": 0.01, "Hf": 0.06, "Bi": 0.49, "B": 0.01}, "threshold_shift_V": -0.348, "largest_force_left_eV_per_angstrom": 0.068, "dopants": {"B": {"effective_coordination_number": 2.93, "oxygen_bond_angstrom": 1.373, "share_of_its_oxygens_on_Si": 0.27, "share_of_its_oxygens_on_Hf": 0.27}, "Bi": {"effective_coordination_number": 3.77, "oxygen_bond_angstrom": 2.201, "share_of_its_oxygens_on_Si": 0.07, "share_of_its_oxygens_on_Hf": 0.57}}, "Si_O_Si_bridges": 46, "oxygens_on_one_Si": 4, "O_O_bonds": 0}, "structure_from_the_learned_potentials": {"cell_angstrom": [10.5, 10.5, 29.0], "elements": "O O O O O O Si O Si Si Si O O O O O Si Si Si O O O O O O Si Si Si O O O Si O O O O Si O O O O Si O O O O Si Si O O Si Si O O Si O O O O O Si Si Si Si O O O Si O O O Si O O Hf O O Hf O Hf O O O Hf O Hf O O O O Hf O Hf Hf Hf Hf O O O O O O Hf O O O Hf O Hf O O O O Hf O O Hf Hf O O O Hf O O Hf O Hf O O O Hf Hf O O O Hf Hf O O O O Hf O O Bi B O O O Bi B O O B B O Bi O Bi O O O O O", "tags": "10111001101101000101001001100010000101111001000010001111001111100101010121112212222122111221211121121122211112112222121221122112211122122111222111111111111111111111", "positions_angstrom": [[8.004, 2.51, 9.862], [5.072, 6.774, 6.346], [5.573, 6.053, 9.82], [9.018, 3.97, 11.936], [1.452, 8.072, 11.736], [7.881, 7.636, 6.009], [1.552, 8.604, 6.352], [5.167, 8.565, 10.394], [4.105, 5.387, 9.665], [4.148, 9.952, 6.184], [8.02, 9.252, 10.861], [2.994, 6.172, 10.556], [2.979, 3.093, 6.253], [4.26, 2.256, 12.326], [3.766, 5.393, 8.076], [9.77, 1.144, 8.441], [4.413, 2.364, 6.485], [5.409, 8.972, 11.97], [8.202, 1.289, 8.845], [4.248, 3.918, 10.325], [1.189, 4.68, 7.835], [5.832, 3.13, 6.177], [2.044, 0.918, 12.309], [2.469, 7.542, 7.216], [9.342, 5.638, 5.288], [1.999, 6.54, 11.795], [3.579, 0.876, 11.801], [9.357, 4.074, 5.735], [6.7, 7.83, 8.201], [0.802, 9.751, 7.215], [0.581, 7.009, 9.703], [0.252, 5.694, 8.696], [4.373, 0.968, 5.637], [9.897, 6.681, 7.696], [2.63, 5.498, 5.753], [7.611, 7.715, 10.455], [3.447, 0.871, 8.638], [8.234, 1.511, 12.348], [0.848, 9.757, 9.713], [6.503, 3.453, 11.718], [0.834, 5.42, 12.03], [7.42, 2.819, 6.457], [1.883, 1.278, 8.455], [4.725, 4.903, 12.749], [0.444, 3.66, 5.647], [4.423, 2.023, 8.073], [1.805, 4.212, 6.378], [0.62, 0.262, 8.454], [6.935, 9.563, 12.055], [3.784, 10.035, 7.777], [9.432, 7.019, 6.156], [6.34, 7.835, 6.623], [4.33, 10.082, 12.452], [10.219, 4.617, 9.782], [6.212, 7.518, 9.692], [2.836, 6.575, 13.191], [8.34, 2.939, 5.049], [7.462, 1.465, 7.39], [4.73, 6.257, 14.999], [3.742, 0.702, 10.209], [4.923, 3.623, 11.782], [10.498, 4.213, 11.326], [4.426, 6.343, 13.42], [3.541, 6.37, 6.801], [8.438, 3.956, 7.133], [7.85, 10.376, 9.656], [2.795, 9.296, 5.479], [7.945, 2.815, 11.465], [5.598, 9.187, 6.059], [9.559, 8.96, 11.249], [0.24, 7.899, 5.612], [0.425, 8.434, 10.528], [7.794, 3.104, 21.933], [6.098, 2.786, 18.821], [2.305, 6.517, 19.742], [7.877, 4.739, 18.101], [7.794, 10.105, 21.934], [3.955, 1.35, 22.43], [1.008, 6.614, 17.999], [1.29, 6.599, 23.525], [7.838, 1.352, 23.89], [10.322, 6.601, 22.132], [10.321, 3.101, 22.134], [7.811, 3.34, 19.707], [2.585, 4.85, 23.902], [1.29, 3.099, 23.526], [0.983, 10.112, 18.208], [6.18, 6.644, 18.19], [8.636, 1.32, 20.155], [7.837, 4.852, 23.889], [6.545, 3.099, 23.52], [3.693, 8.426, 20.314], [9.208, 4.85, 22.418], [2.361, 3.073, 19.88], [5.028, 4.737, 18.697], [7.68, 9.898, 19.894], [0.144, 1.35, 23.946], [3.787, 6.624, 18.447], [8.878, 9.958, 18.269], [5.398, 1.349, 23.951], [9.571, 3.037, 18.5], [5.429, 0.766, 16.509], [1.291, 10.099, 23.526], [0.143, 4.851, 23.948], [2.544, 6.603, 21.944], [6.4, 4.921, 20.205], [9.996, 5.01, 18.232], [9.057, 4.997, 20.302], [4.757, 1.316, 18.306], [10.32, 10.099, 22.135], [7.198, 10.241, 15.351], [3.576, 3.077, 18.298], [5.068, 10.1, 22.138], [6.544, 6.598, 23.519], [2.585, 1.353, 23.903], [5.397, 8.348, 23.951], [4.995, 8.4, 18.648], [9.208, 1.35, 22.418], [3.67, 1.3, 20.266], [2.543, 3.104, 21.943], [7.795, 6.604, 21.933], [7.618, 6.522, 19.765], [8.89, 6.915, 18.062], [2.585, 8.352, 23.9], [3.957, 8.349, 22.429], [9.019, 8.272, 20.267], [10.334, 8.383, 18.411], [5.397, 4.849, 23.951], [7.837, 8.351, 23.888], [1.212, 8.271, 19.93], [2.346, 10.073, 19.793], [10.086, 1.116, 18.457], [0.143, 8.348, 23.948], [5.068, 3.1, 22.138], [1.181, 4.684, 19.53], [6.545, 10.098, 23.52], [9.208, 8.35, 22.418], [8.19, 8.017, 15.196], [5.984, 10.476, 19.144], [6.469, 8.211, 20.055], [5.069, 6.599, 22.137], [3.955, 4.849, 22.43], [2.543, 10.106, 21.944], [3.65, 4.813, 20.301], [1.189, 6.351, 15.747], [1.032, 1.845, 12.507], [0.21, 8.453, 16.367], [10.226, 4.962, 16.253], [5.203, 4.708, 16.652], [8.808, 1.677, 14.406], [4.221, 5.304, 15.924], [10.245, 1.227, 16.425], [1.114, 1.481, 19.797], [8.208, 9.318, 15.043], [6.109, 10.112, 16.247], [9.312, 10.052, 14.464], [7.325, 6.284, 16.413], [5.85, 8.909, 16.826], [0.826, 10.223, 15.475], [2.905, 5.072, 16.066], [0.323, 1.72, 13.657], [0.846, 2.83, 11.545], [3.612, 10.009, 18.242], [5.26, 7.604, 12.842]]}, "structure_after_r2SCAN": {"cell_angstrom": [10.5, 10.5, 29.0], "elements": "O O O O O O Si O Si Si Si O O O O O Si Si Si O O O O O O Si Si Si O O O Si O O O O Si O O O O Si O O O O Si Si O O Si Si O O Si O O O O O Si Si Si Si O O O Si O O O Si O O Hf O O Hf O Hf O O O Hf O Hf O O O O Hf O Hf Hf Hf Hf O O O O O O Hf O O O Hf O Hf O O O O Hf O O Hf Hf O O O Hf O O Hf O Hf O O O Hf Hf O O O Hf Hf O O O O Hf O O Bi B O O O Bi B O O B B O Bi O Bi O O O O O", "tags": "10111001101101000101001001100010000101111001000010001111001111100101010121112212222122111221211121121122211112112222121221122112211122122111222111111111111111111111", "positions_angstrom": [[8.008, 2.509, 9.861], [5.072, 6.774, 6.346], [5.573, 6.098, 9.83], [9.065, 3.952, 11.937], [1.499, 8.067, 11.71], [7.881, 7.636, 6.009], [1.552, 8.604, 6.352], [5.204, 8.64, 10.354], [4.135, 5.382, 9.66], [4.148, 9.952, 6.184], [8.055, 9.267, 10.861], [2.994, 6.129, 10.538], [2.979, 3.093, 6.253], [4.272, 2.279, 12.312], [3.766, 5.393, 8.076], [9.77, 1.144, 8.441], [4.413, 2.364, 6.485], [5.446, 9.018, 11.938], [8.202, 1.289, 8.845], [4.344, 3.913, 10.295], [1.189, 4.68, 7.835], [5.832, 3.13, 6.177], [2.067, 0.923, 12.258], [2.469, 7.542, 7.216], [9.342, 5.638, 5.288], [2.036, 6.534, 11.789], [3.607, 0.895, 11.786], [9.357, 4.074, 5.735], [6.7, 7.83, 8.201], [0.802, 9.751, 7.215], [0.592, 7.019, 9.684], [0.252, 5.694, 8.696], [4.373, 0.968, 5.637], [9.897, 6.681, 7.696], [2.63, 5.498, 5.753], [7.629, 7.733, 10.455], [3.447, 0.871, 8.638], [8.332, 1.476, 12.326], [0.865, 9.759, 9.706], [6.558, 3.408, 11.767], [0.856, 5.437, 12.038], [7.42, 2.819, 6.457], [1.883, 1.278, 8.455], [4.786, 4.92, 12.705], [0.444, 3.66, 5.647], [4.423, 2.023, 8.073], [1.805, 4.212, 6.378], [0.62, 0.262, 8.454], [6.971, 9.595, 12.044], [3.784, 10.035, 7.777], [9.432, 7.019, 6.156], [6.34, 7.835, 6.623], [4.368, 10.111, 12.443], [10.223, 4.632, 9.787], [6.228, 7.552, 9.698], [2.912, 6.58, 13.158], [8.34, 2.939, 5.049], [7.462, 1.465, 7.39], [4.874, 6.318, 14.926], [3.777, 0.711, 10.197], [4.984, 3.621, 11.769], [10.535, 4.223, 11.324], [4.511, 6.364, 13.369], [3.541, 6.37, 6.801], [8.438, 3.956, 7.133], [7.866, 10.371, 9.642], [2.795, 9.296, 5.479], [8.0, 2.785, 11.474], [5.598, 9.187, 6.059], [9.59, 8.958, 11.248], [0.24, 7.899, 5.612], [0.452, 8.434, 10.521], [8.115, 3.165, 21.83], [6.421, 2.838, 18.73], [2.641, 6.59, 19.645], [8.196, 4.744, 17.971], [8.114, 10.166, 21.831], [4.276, 1.411, 22.328], [1.325, 6.668, 17.918], [1.611, 6.66, 23.423], [8.158, 1.413, 23.788], [10.643, 6.662, 22.029], [10.642, 3.162, 22.031], [8.131, 3.388, 19.607], [2.905, 4.911, 23.799], [1.611, 3.16, 23.423], [1.278, 10.169, 18.11], [6.528, 6.706, 18.055], [8.955, 1.372, 20.056], [8.158, 4.913, 23.786], [6.865, 3.16, 23.417], [4.011, 8.488, 20.198], [9.528, 4.911, 22.315], [2.685, 3.132, 19.785], [5.348, 4.78, 18.596], [7.984, 9.957, 19.799], [0.465, 1.411, 23.843], [4.11, 6.685, 18.337], [9.183, 9.999, 18.178], [5.718, 1.41, 23.848], [9.911, 3.09, 18.431], [5.709, 0.875, 16.378], [1.611, 10.16, 23.423], [0.464, 4.912, 23.845], [2.864, 6.664, 21.841], [6.722, 4.985, 20.086], [10.327, 5.053, 18.163], [9.369, 5.064, 20.188], [5.066, 1.381, 18.208], [10.641, 10.16, 22.032], [7.423, 10.279, 15.216], [3.902, 3.142, 18.2], [5.389, 10.161, 22.036], [6.865, 6.66, 23.416], [2.906, 1.414, 23.8], [5.718, 8.41, 23.848], [5.309, 8.466, 18.525], [9.528, 1.411, 22.316], [4.0, 1.367, 20.163], [2.863, 3.165, 21.84], [8.116, 6.664, 21.83], [7.932, 6.593, 19.669], [9.211, 6.94, 17.973], [2.906, 8.413, 23.797], [4.277, 8.41, 22.326], [9.332, 8.333, 20.164], [10.639, 8.438, 18.321], [5.718, 4.91, 23.848], [8.157, 8.412, 23.785], [1.53, 8.334, 19.83], [2.656, 10.14, 19.69], [10.383, 1.166, 18.369], [0.464, 8.409, 23.845], [5.389, 3.16, 22.036], [1.51, 4.744, 19.455], [6.865, 10.159, 23.418], [9.529, 8.41, 22.315], [8.405, 8.037, 15.157], [6.311, 10.531, 19.001], [6.776, 8.274, 19.938], [5.39, 6.66, 22.034], [4.276, 4.91, 22.327], [2.863, 10.167, 21.841], [3.982, 4.875, 20.196], [1.496, 6.378, 15.693], [1.092, 1.891, 12.46], [0.499, 8.5, 16.272], [10.514, 5.008, 16.175], [5.509, 4.774, 16.538], [8.911, 1.658, 14.403], [4.465, 5.338, 15.864], [10.449, 1.258, 16.33], [1.444, 1.545, 19.683], [8.433, 9.329, 14.952], [6.323, 10.188, 16.111], [9.53, 10.062, 14.374], [7.68, 6.228, 16.318], [6.022, 8.995, 16.671], [1.04, 10.272, 15.35], [3.164, 5.05, 16.062], [0.41, 1.83, 13.619], [0.921, 2.861, 11.479], [3.912, 10.09, 18.145], [5.309, 7.621, 12.748]]}, "run_times": ["melt and quench of 2 cells with the learned potential PET-MAD, 64 runs (164 atoms): 2,165 to 8,249 s each on 4 vCPUs (AMD EPYC, Intel Xeon).", "r²SCAN relaxation, 128 runs (164 atoms): 113 to 926 s each on 16 vCPUs (AMD EPYC, Intel Xeon).", "HSE06 single point, 4 runs (164 atoms): 850 to 1,168 s each on 16 vCPUs (Intel Xeon)."]}